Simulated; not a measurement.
{"formula": "Sc4Hf3TaN8", "space_group": "R-3m", "property": "relaxed structure and formation energy", "method": {"name": "r²SCAN", "program": "dft", "known_error": "On compounds other than oxides and halides in our tests, it missed measured formation enthalpies by 0.06 eV per atom and volumes by 1.6% on average. Its competing phases and elements may have used any of our builds. Put on one zero, their energies agreed within 0.13 meV per atom in nine of ten, but about one magnetic run in fifty ended in another state."}, "notes": ["A learned potential took the relaxation's first steps, and DFT finished it. No distortion of lower symmetry was looked for, except any that an order of spins or orbitals brings, so the crystal may be unstable against one.", "The values with spin–orbit coupling rest on a further run, with no atom moved. All the others leave it out.", "The hull is built from a list of measured and predicted phases of these elements, in the same method. Most of those were relaxed by a learned potential and then loosely by DFT, which in a few left the potential's cell as it was.", "In our tests the cohesive energies of 22 transition metals missed by 0.4 eV per atom on average, and a compound carries its elements' errors in proportion.", "The states at the Fermi level are averaged over about 0.1 eV.", "A label such as Sc1 counts that element's sites, in the structure's order.", "Our list of phases has no other structure of this formula, so none was compared."], "structure": {"cell": {"a": 6.336, "c": 15.592}, "sites": [["Sc", "3a", 0, 0, 0], ["Sc", "9e", 0.5, 0, 0], ["Hf", "9d", 0.5, 0, 0.5], ["Ta", "3b", 0, 0, 0.5], ["N", "6c", 0, 0, 0.2485], ["N", "18h", 0.1652, 0.8348, 0.5815]], "relaxed_in": "r²SCAN", "before_relaxation": {"source": "a calculated one from the Alexandria database", "space_group": "R-3m", "cell": {"a": 6.361, "c": 15.655}, "sites": [["Sc", "3a", 0, 0, 0], ["Sc", "9e", 0.5, 0, 0], ["Hf", "9d", 0.5, 0, 0.5], ["Ta", "3b", 0, 0, 0.5], ["N", "6c", 0, 0, 0.2482], ["N", "18h", 0.1656, 0.8344, 0.5814]]}}, "values": {"formation_energy_eV_per_atom": -2.009, "energy_above_hull_meV_per_atom": 41, "cohesive_energy_eV_per_atom": 7.1, "band_gap_eV": 0.0, "states_at_fermi_level_per_eV_per_atom": 0.25, "unenhanced_sommerfeld_coefficient_mJ_per_K2_per_mol_of_atoms": 0.58, "density_g_per_cm3": 9.26, "volume_Å3_per_atom": 11.3, "magnetic_order": "none", "formation_energy_with_spin_orbit_eV_per_atom": -2.006, "band_gap_with_spin_orbit_eV": 0.0, "states_at_fermi_level_with_spin_orbit_per_eV_per_atom": 0.25, "dimensions_of_bonding": 3, "is_polar": false, "nearest_neighbours_Å": {"Ta–N": 2.21, "Hf–N": 2.23, "Sc–N": 2.25}, "neighbours": {"Sc1": "6 N at 2.27 Å, 6 Sc at 3.17 Å and 6 Hf at 3.18 Å [ScN₆ octahedron]", "Sc2": "6 N (4 at 2.25 and 2 at 2.26 Å), 6 Sc at 3.17 Å, 4 Hf at 3.18 Å and 2 Ta at 3.18 Å [ScN₆ octahedron]", "Hf": "6 N at 2.23 Å, 4 Hf at 3.17 Å, 2 Ta at 3.17 Å and 6 Sc at 3.18 Å [HfN₆ octahedron]", "Ta": "6 N at 2.21 Å, 6 Hf at 3.17 Å and 6 Sc at 3.18 Å [TaN₆ octahedron]", "N1": "3 Hf at 2.23 Å and 3 Sc at 2.26 Å", "N2": "1 Ta at 2.21 Å, 2 Hf at 2.23 Å and 3 Sc (2 at 2.25 and 1 at 2.27 Å)"}, "lowest_mixture_of_other_formulas": [{"formula": "ScHfN2", "space_group": "R-3m", "share_of_atoms": 0.75, "formation_energy_eV_per_atom": -2.111, "structure_is_from": "Alexandria"}, {"formula": "ScTaN2", "space_group": "P6_3/mmc", "share_of_atoms": 0.25, "formation_energy_eV_per_atom": -1.867, "structure_is_from": "the Materials Project"}], "energy_above_that_mixture_meV_per_atom": 41}, "notes_on_the_results": {"notes": ["Through its 6 N, Sc1 shares edges with 6 Sc and 6 Hf, and corners with 6 Ta. Through its 6 N, Sc2 shares edges with 6 Sc, 4 Hf and 2 Ta, and corners with 6 Hf. Through its 6 N, Hf shares edges with 6 Sc, 4 Hf and 2 Ta, and corners with 6 Sc. Through its 6 N, Ta shares edges with 6 Sc and 6 Hf, and corners with 6 Sc.", "The formation energy is relative to hcp Sc (ferromagnetic in r²SCAN, unlike the real metal; the moments lower that metal by about 40 meV per Sc atom), hcp Hf, bcc Ta and N₂ molecules.", "No lower state came from starting with parallel spins."]}, "run_times": {"relaxation_and_ground_state": ["The learned potential PET-MAD, first guess at the structure, which DFT may not use (16 atoms): 10 s on 4 vCPUs (AMD EPYC).", "r²SCAN single point, 4 runs (16 atoms): from 12 s (4×4×4 k-mesh, spin-polarised) to 25 s (6×6×6 k-mesh, spin-polarised, light settings) on 4 vCPUs (Intel Xeon), summing to 71 s.", "r²SCAN single point (16 atoms, 11×11×11 k-mesh): 15 s on 16 vCPUs (AMD EPYC).", "r²SCAN relaxation (16 atoms, 6×6×6 k-mesh, 5 steps): 10 s on 16 vCPUs (Intel Xeon).", "r²SCAN single point with band energies (16 atoms, 6×6×6 k-mesh, bands at 162 k-points): 17 s on 16 vCPUs (Intel Xeon).", "r²SCAN single point with density of states (16 atoms, 5×5×5 k-mesh, 10×10×10 k-mesh for the density of states): 9 s on 16 vCPUs (AMD EPYC).", "r²SCAN+SOC single point with density of states (16 atoms, 5×5×5 k-mesh, 10×10×10 k-mesh for the density of states): 34 s on 16 vCPUs (Intel Xeon).", "Together these used 28 vCPU-minutes."]}}